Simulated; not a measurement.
{"formula": "CoZn2Si", "space_group": "P6_3/mmc", "property": "orbital make-up of the electronic states", "method": {"name": "r²SCAN, with Löwdin's projections of the states", "program": "our DFT code", "known_error": "In our tests on 61 crystals, our DFT code and VASP agreed within 0.05 eV on a centre and 1 point on a share nine times in ten, but another choice of orbitals often changes a share by 10 to 60% of itself, and typically moves a centre by 0.1 eV, or by 0.3 for an early metal's d and 0.7 for a metal's p."}, "notes": ["Our DFT code projects the states on free atoms' orbitals, made orthogonal by Löwdin's method, and our own script averages over energy, so counts and shares are approximate.", "A shell's centre is the mean energy of the middle 80% of its filled states, over all its element's atoms, and its marks are the means around their 10% and 90% points. Its count includes its share of the bonds, so a formally empty shell has one too.", "In our tests against measurement (in arXiv:1505.05245 and arXiv:2007.11150), r²SCAN put the d states of Zn and Cd 1.6 to 3.2 eV too high.", "Energies are from the Fermi level, and states are counted down to −12 eV, or −17 for Zn 3d and Si 3p. A shell may have gaps between its marks, so its centre is a mean and needn't be a level. Weight in a distant band can pull a mark far out, and the centre too.", "Densities of states are of both spins, and are converged to about 5%, except beside narrow peaks and in dips. Those at the Fermi level are averaged over about 0.1 eV, so beside a steep edge they take in its tail.", "The rest of the states lies in shells that aren't named, such as most elements' outer s, or in no orbital, as between the atoms. Most metals' empty p shells aren't projected on, so their neighbours' counts and shares take in part of that weight.", "The remaining notes are on the crystal's structure and ground state.", "r²SCAN puts the magnetic metals Cr, Fe and Co too low in energy beside many of their compounds, so one that has been made can seem unstable, most of all where that element is among its competing phases."], "structure": {"cell": {"a": 3.87, "c": 7.975}, "sites": [["Co", "2c", "1/3", "2/3", 0.25], ["Zn", "4f", "1/3", "2/3", 0.5754], ["Si", "2b", 0, 0, 0.25]], "relaxed_in": "r²SCAN", "starting_structure": "a calculated one from the Alexandria database"}, "values": {"filled_shells": {"Co 3d": {"electrons_per_atom": 8.2, "centre_eV": -1.81, "lower_mark_eV": -3.8, "upper_mark_eV": -0.7}, "Zn 3d": {"electrons_per_atom": 10.0, "centre_eV": -7.53, "lower_mark_eV": -8.1, "upper_mark_eV": -6.8}, "Si 3p": {"electrons_per_atom": 3.5, "centre_eV": -4.11, "lower_mark_eV": -8.0, "upper_mark_eV": -1.0}}, "states_at_the_fermi_level_per_eV_per_atom": 0.23, "mean_states_per_eV_per_atom_in_ranges_from_the_fermi_level": {"−1.5 to 0 eV": 0.79, "−0.3 to 0 eV": 0.28, "0 to 0.3 eV": 0.19, "0 to 1.5 eV": 0.21}, "shares_at_the_fermi_level_percent": {"Co 3d": 47, "Si 3p": 31, "Zn 3d": 2, "the rest": 20}, "states_at_the_fermi_level_per_eV_per_atom_of_its_element": {"Co 3d": 0.43, "Zn 3d": 0.01, "Si 3p": 0.28}}, "ground_state": {"method": "r²SCAN", "program": "our DFT code", "energy_above_hull_meV_per_atom": 75, "magnetic_order": "none"}, "notes_on_the_results": {"notes": ["Within 1.5 eV of the Fermi level the density of states, per eV and atom and averaged over about 0.1 eV, is highest (1.45) at −1.30 eV. It stays above half of that from −2.12 to −0.93 eV, which reaches beyond those 1.5 eV. Within 1.5 eV of the Fermi level it is lowest (0.15) at +0.45 eV."]}, "run_times": {"this_property": ["Our DFT code, r²SCAN single point with density of states (8 atoms, 605 k-points, 3,600-point k-mesh for the density of states): 66 s on 4 vCPUs (Intel Xeon)."]}}